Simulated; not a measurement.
{"formula": "Tl2BiAuBr6", "space_group": "P1", "property": "refractive index and optical absorption", "method": {"name": "r²SCAN+rVV10 by independent particles, moved to HSE06's gap, without excitons, local fields, phonons or spin–orbit coupling", "program": "dft", "known_error": "In our tests on 54 crystals with direct gaps over 1.2 eV, it missed the refractive index measured below the gap by 3% on average, while Abbe numbers were about a quarter too high, and absorption near the edge was often only half the measured."}, "notes": ["If p, d or f levels of Tl, Bi and Au form a band edge, spin–orbit coupling mixes them, which can brighten a weak or forbidden transition, though not one that parity forbids, and can shrink the spread between polarisations.", "The onsets share the error of HSE06's gap. In our tests on ten halides of Tl or Pb, HSE06 without spin–orbit coupling missed the measured gap by 0.3 eV on average, either way.", "In our tests on five halides of Tl or Pb, HSE06's gap with the coupling was 0.4 to 1.0 eV narrower than the measured one.", "Coordinates of k are in the reciprocal axes of the conventional cell.", "The remaining notes are on the crystal's structure and ground state.", "Without spin–orbit coupling, the gap in r²SCAN+rVV10 of a compound of Pb, Bi or Po can be far wider than the real one, as it is in PbTe and Bi₂Te₃.", "With spin–orbit coupling a gap in r²SCAN+rVV10 is usually too narrow, so it needn't be nearer the real one than the gap without."], "caution": "Some of these results are doubtful; see the notes after them.", "values": {"refractive_index_at_long_wavelengths": 2.25, "electronic_permittivity": 5.05, "refractive_index_at_589_nm": 2.37, "refractive_index_at_589_nm_by_polarisation": {"at 51° from b": 2.31, "at 22° from c": 2.36, "nearly perpendicular to the bc plane": 2.45}, "birefringence_at_long_wavelengths": 0.12, "birefringence_at_589_nm": 0.131, "abbe_number": 13, "onset_of_direct_absorption_at_1_per_μm_eV": 3.39, "onset_above_band_gap_eV": 0.29, "onset_of_direct_absorption_at_10_per_μm_eV": 3.75, "direct_absorption_at_589_nm_per_μm": 0, "efficiency_of_an_ideal_solar_cell_0.5_μm_thick_by_direct_absorption_percent": 1.9}, "structure": {"cell": {"a": 7.751, "b": 7.487, "c": 7.828, "alpha": 119.29, "beta": 117.23, "gamma": 91.44}, "sites": [["Tl", "1a", 0, 0, 0], ["Tl", "1a", 0.4019, 0.3416, 0.8602], ["Bi", "1a", 0.7355, 0.1741, 0.4301], ["Au", "1a", 0.2146, 0.4779, 0.1842], ["Br", "1a", 0.068, 0.4297, 0.5008], ["Br", "1a", 0.386, 0.9798, 0.3931], ["Br", "1a", 0.5419, 0.9396, 0.9551], ["Br", "1a", 0.5661, 0.5341, 0.4535], ["Br", "1a", 0.8773, 0.4753, 0.9404], ["Br", "1a", 0.973, 0.9272, 0.5246]], "relaxed_in": "r²SCAN+rVV10", "starting_structure": "a calculated one from the Alexandria database"}, "ground_state": {"method": "r²SCAN+rVV10", "program": "dft", "energy_above_hull_meV_per_atom": 57, "magnetic_order": "none"}, "notes_on_the_results": {"notes": ["Every transition is moved up by 0.56 eV, which makes the least direct gap 3.20 eV, as in HSE06. The band gap in HSE06 is 3.11 eV, and without phonons nothing is absorbed between the two.", "The transition across r²SCAN+rVV10's least direct gap, at the zone-boundary point k = (0.5, 0.5, −0.5), is weak: its Kane energy 2|p|²/m is 0.31 eV, as a mean over polarisations. The first transition at that point whose mean Kane energy is 1 eV or more lies 1.13 eV higher.", "Some polarisation reaches 1 per μm at 3.24 eV, and at 3.56 eV all of them do, a spread of 0.33 eV. The first polarisation lies at 46° from b and the last at 29° from a, 73° apart.", "Up to 10 eV, the mean ε₂, smoothed by 0.1 eV, has peaks of 8.0 at 4.8 eV and 8.1 at 6.3 eV.", "Sunlight (AM1.5G) offers 1.3 mA/cm² above the band gap of 3.11 eV, of which a film 500 nm thick on a mirror, with no reflection at its front, absorbs 0.8 by direct transitions. With only the radiative loss of a perfect absorber with that gap, a film's efficiency would be 1.9%.", "Spin–orbit coupling, which is left out, narrows the least direct gap by 0.28 eV, and may move the onsets by as much. A solar cell's efficiency could be far from this one.", "The remaining notes are on the crystal's structure and ground state.", "The crystal's relaxation moved far from the starting structure.", "The crystal's strongest bonds, judged by their lengths, formed layers before its relaxation, and now form a three-dimensional network."]}, "run_times": {"this_property": ["HSE06 single point with band energies (10 atoms, 3×3×3 k-mesh, bands at 8 k-points): 35 s on 16 vCPUs (Intel Xeon).", "r²SCAN+rVV10 single point with independent-particle optics (10 atoms, 48 k-points, 24-point k-mesh for the optics, 109 bands, k·p interpolation between the k-points): 1.9 min on 4 vCPUs (Intel Xeon).", "r²SCAN+rVV10 single point with independent-particle optics (10 atoms, 48 k-points, 1 k-point for the optics, 24 empty bands): 84 s on 4 vCPUs (Intel Xeon).", "Together these used 23 vCPU-minutes."]}}